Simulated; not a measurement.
{"formula": "Sc2MnSi2", "space_group": "C2/m", "property": "magnetocrystalline anisotropy and orbital moments", "method": {"name": "r²SCAN with spin–orbit coupling, in the projected form, by second variation, summed by tetrahedra", "program": "dft", "known_error": "On 20 ferromagnetic metals in our tests, given their measured structures and orders, it had the measured easy direction for 16 and the anisotropy constant within a factor of two for 10, but another order can reverse its sign. r²SCAN has no unique form for spins that can tilt. On 60 random magnets with small cells, in the DFT code but with smearing, older PAW data and coarser k-meshes, the spin–orbit part in its multicollinear form, which we trust less, differed from the projected form's by a median of 21%, and had the other sign for 6. In the projected form, second variation came within 10% of self-consistent runs for 56 of the 58 of those that had both."}, "notes": ["These values belong to the calculated collinear order, which may well not be the real one, and another order would have others.", "In the calculated order, spins are opposed in all of the Mn–Mn pairs at 3.06 Å and in none at 4.00 Å. The real crystal's pattern can be another.", "The anisotropy is for 0 K, and includes the dipolar energy. We haven't tested the orbital moments against measurements.", "An element's sites are numbered as they come in the structure.", "The remaining notes are on the crystal's structure and ground state.", "r²SCAN can give a metal moments that are too large, or that the real one lacks, and can choose the wrong order."], "values": {"anisotropy_constant_MJ_per_m3": 0.13, "anisotropy_energy_meV_per_magnetic_atom": 0.071, "easy_axis": "b", "hard_axis": "[−0.52 0 1]", "direction_is_clear_of_the_k_point_error": true, "orbital_moments_μB": {"spins along b": {"Sc2": -0.003, "Mn": 0.013}, "spins along [1 0 0.87]": {"Sc2": -0.002, "Mn": 0.01}}}, "structure": {"cell": {"a": 10.208, "b": 4.003, "c": 9.495, "beta": 117.76}, "sites": [["Sc", "4i", 0.0066, 0, 0.1777], ["Sc", "4i", 0.1844, 0, 0.6073], ["Mn", "4i", 0.2758, 0, 0.1326], ["Si", "4i", 0.366, 0, 0.9342], ["Si", "4i", 0.4832, 0, 0.6167]], "relaxed_in": "r²SCAN", "starting_structure": "a calculated one from the Alexandria database"}, "ground_state": {"method": "r²SCAN", "program": "dft", "energy_above_hull_meV_per_atom": 1, "magnetic_order": "antiferromagnetic"}, "notes_on_the_results": {"notes": ["Spin–orbit coupling is added to the collinear state by second variation. In r²SCAN the spin moments within atomic spheres are Sc1 ±0.07, Sc2 ±0.18, Mn ±3.06 μB.", "The easiest direction is b. Spins along [1 0 0.87] cost 0.071 meV per magnetic atom more, and along [−0.52 0 1], the hardest, 0.092. The barrier between the first two is K = 0.132 MJ/m³, to within about 0.020 from the k-points and how they are summed.", "In meV per magnetic atom, the energy along [1 0 0.87] less that along b is made of +0.061 from spin–orbit coupling in second variation with smearing, +0.002 from removing the smearing and +0.007 from the dipolar fields between the atoms (without a sample's shape). Half the change in each element's spin–orbit energy is Sc −0.002, Mn +0.061, Si +0.002. That splits what two elements cause together equally between them, and would add up to the first part if second order were exact.", "Orbital moments are means over a site's atoms, projected on orthogonalised (Löwdin) atomic orbitals, in second variation, and positive where parallel to the atom's spin.", "The dipolar part is summed over the spin density of the run without spin–orbit coupling. It leaves out each atom's field on itself, taking an atom to be all the points that lie nearest to it. With touching spheres as the atoms, it would be +0.008 meV per magnetic atom, in place of +0.007.", "In its projected form, r²SCAN sees the spin density only along the direction that is being tested, so a tilt of the spins away from that direction has no exchange field.", "The finest k-mesh has 1,920 points. The directions' energies are summed on it by tetrahedra, which have no smearing but converge more slowly with the k-mesh. The density, the spin and orbital moments and the elements' shares have a Gaussian smearing of 0.1 eV. The PAW data and the cutoff, of 528 eV, are the defaults of the DFT code."]}, "run_times": {"this_property": ["r²SCAN single point (10 atoms, 240 k-points, spin-polarised): 2.5 min on 4 vCPUs (Intel Xeon).", "NumPy and SciPy, dipolar sum over the spin density: 16 s on 4 vCPUs (Intel Xeon).", "r²SCAN single point with force-theorem magnetic anisotropy, continued from the converged state (10 atoms, 240 k-points, 1,920-point k-mesh for the non-self-consistent bands, spin-polarised): 19 min on 4 vCPUs (Intel Xeon).", "Together these used 89 vCPU-minutes."]}}